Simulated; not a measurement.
{"material": "amorphous Sr₀.₉Hf₀.₁O₁.₁ on Ge", "family": "amorphous insulators on silicon, germanium and other cubic channels", "design": {"channel": "Ge", "host": "Sr", "guest": "Hf", "share": 0.1, "nitrogen": 0}, "what": "one cell of amorphous Sr₀.₉Hf₀.₁O₁.₁", "formula": "Hf5Sr43O53", "method": "Quenched from the melt with the learned potential PET-MAD, which also gave the vibrations, and relaxed with its cell in r²SCAN (our DFT code). The gap with vibrations is from one snapshot, so its difference from the gap at rest is noisy. A gap is at Γ. It passes over one filled level for every 20 anions, and up to as many empty ones that are spread over fewer than ten atoms. Our DFT code is version 0.2.0, and VASP is version 6.6.1, in our patched build r10. PET-MAD gives forces in two ways, as the gradient of its energy and by a quicker direct prediction, which needn't agree with it. This cell was quenched with the gradient, and the glasses in the method's own check against measurements with the direct forces. The optical permittivity is from r²SCAN in VASP.", "check_against_measurements": {"summary": "This method failed its check, against internal photoemission from one group on 12 channels and photoemission from seven groups on silicon. Between channels, a change in the insulator's conduction edge over the channel's valence edge was 0.68 eV off (root mean square), where 0.5 was allowed and predicting no change gives 0.70. A change of insulator was 0.69 eV off for electrons, against 0.64, and 0.87 for holes, against 0.92. Without silica, both were about twice as far off as predicting no change. Against internal photoemission, the conduction edges of insulators other than silica lay 0.5 eV too low on silicon, on average, and 0.5 eV too high on germanium. Barriers for holes were 0.7 eV too high on average, and Al₂O₃'s and HfO₂'s on silicon 0.9 to 2.3 eV too high. Nine of the alloy channels weren't compared, SiGe among them. The channel's gap, which the barrier for electrons subtracts, is unchecked, as are the density, the permittivity and the bonds.", "properties": {}}, "caveats": ["By our own rule, a cell is partly crystallised if its cations' strongest Bragg peak is over half a perfect crystal's. Glassy ones have 0.15 to 0.4 of it, and some lie between.", "The hybrid's gaps of these glasses can miss those of real films by about 2 eV either way. Silica's is 9.9 eV against a measured 8.9 (Afanas'ev and Stesmans, 2000)."], "quench_ps": 14.1, "partly_crystallised": false, "density_g_cm3": 4.638, "optical_permittivity_zz": 3.305, "gap_ev": {"r2scan": 2.673, "hse06": 3.607, "dielectric_dependent_pbe0": 4.769, "dielectric_dependent_pbe0_with_vibrations": 4.64}, "cations": {"Hf": {"anions_around": 4.8, "median_bond_angstrom": 2.046}, "Sr": {"anions_around": 5.116, "median_bond_angstrom": 2.504}}, "largest_force_left_ev_angstrom": 0.027, "structure_from_learned_potential": {"lattice_angstrom": [[12.556, 0.0, 0.0], [0.0, 12.556, 0.0], [0.0, 0.0, 12.556]], "sites_fractional": [["O", 0.9866, 0.7899, 0.7401], ["Sr", 0.4559, 0.6869, 0.3956], ["Sr", 0.625, 0.6838, 0.606], ["Sr", 0.4237, 0.8919, 0.6206], ["Sr", 0.3163, 0.6581, 0.7538], ["O", 0.8103, 0.6079, 0.2075], ["Sr", 0.1379, 0.0533, 0.5701], ["Sr", 0.9382, 0.8035, 0.5487], ["Hf", 0.0096, 0.3627, 0.4921], ["Sr", 0.7186, 0.7967, 0.0905], ["O", 0.1461, 0.3112, 0.8535], ["O", 0.9338, 0.3848, 0.0511], ["Sr", 0.8136, 0.2203, 0.408], ["Sr", 0.302, 0.3332, 0.3753], ["O", 0.1646, 0.4176, 0.49], ["O", 0.7448, 0.1555, 0.5708], ["O", 0.8366, 0.994, 0.7419], ["O", 0.7114, 0.2918, 0.2669], ["Sr", 0.4083, 0.2343, 0.8734], ["O", 0.6137, 0.3988, 0.6071], ["Sr", 0.6042, 0.3849, 0.4102], ["Hf", 0.9645, 0.9264, 0.8128], ["O", 0.3672, 0.4056, 0.7819], ["O", 0.5647, 0.7717, 0.2327], ["O", 0.2946, 0.8943, 0.1382], ["Sr", 0.8217, 0.5739, 0.4141], ["O", 0.4984, 0.4308, 0.2574], ["Sr", 0.3529, 0.4819, 0.1622], ["O", 0.9036, 0.5788, 0.8614], ["Sr", 0.2527, 0.4492, 0.9338], ["O", 0.9074, 0.098, 0.2894], ["O", 0.0238, 0.2087, 0.5172], ["Sr", 0.8993, 0.166, 0.6771], ["O", 0.051, 0.0484, 0.744], ["Sr", 0.6966, 0.9939, 0.8829], ["O", 0.8143, 0.9102, 0.4545], ["O", 0.5862, 0.9058, 0.0063], ["Sr", 0.7847, 0.4402, 0.6612], ["Sr", 0.2584, 0.7105, 0.1257], ["Sr", 0.7802, 0.7231, 0.8163], ["O", 0.8568, 0.8726, 0.9342], ["Sr", 0.4533, 0.482, 0.6329], ["Sr", 0.58, 0.2147, 0.6317], ["O", 0.3068, 0.9874, 0.492], ["Sr", 0.5188, 0.7736, 0.882], ["O", 0.3406, 0.6332, 0.5587], ["Hf", 0.9233, 0.9522, 0.3398], ["O", 0.0828, 0.6326, 0.1], ["O", 0.6627, 0.6481, 0.9726], ["Hf", 0.4201, 0.0918, 0.4338], ["O", 0.5535, 0.8193, 0.4995], ["O", 0.5033, 0.0338, 0.3149], ["Sr", 0.2701, 0.1943, 0.121], ["O", 0.8313, 0.8763, 0.2284], ["O", 0.0437, 0.9462, 0.4534], ["O", 0.822, 0.3029, 0.799], ["O", 0.6232, 0.5815, 0.4171], ["O", 0.0721, 0.1421, 0.1077], ["O", 0.2925, 0.1103, 0.948], ["Sr", 0.2686, 0.9288, 0.9431], ["O", 0.5986, 0.1848, 0.8321], ["O", 0.5112, 0.0506, 0.5615], ["O", 0.6373, 0.8431, 0.7453], ["Sr", 0.6466, 0.8944, 0.3544], ["O", 0.2974, 0.6298, 0.2894], ["Sr", 0.6201, 0.5903, 0.2228], ["Sr", 0.5254, 0.5113, 0.9165], ["Sr", 0.8627, 0.24, 0.1466], ["Sr", 0.8034, 0.523, 0.0293], ["O", 0.7771, 0.1495, 0.9954], ["Sr", 0.9791, 0.3984, 0.8678], ["Sr", 0.0827, 0.1831, 0.2965], ["O", 0.513, 0.6139, 0.7546], ["Sr", 0.1899, 0.6054, 0.4409], ["O", 0.662, 0.3782, 0.9926], ["Sr", 0.2151, 0.9408, 0.3141], ["O", 0.9972, 0.4088, 0.6532], ["O", 0.4486, 0.2498, 0.4666], ["Sr", 0.1902, 0.3923, 0.6915], ["Sr", 0.5673, 0.2931, 0.1475], ["O", 0.0004, 0.6617, 0.4289], ["Sr", 0.9666, 0.976, 0.0873], ["O", 0.8501, 0.4002, 0.488], ["Sr", 0.9685, 0.7165, 0.2341], ["O", 0.3514, 0.8357, 0.7983], ["O", 0.0748, 0.9206, 0.9345], ["Sr", 0.0479, 0.6907, 0.9221], ["O", 0.2774, 0.1426, 0.3326], ["Sr", 0.05, 0.4516, 0.1825], ["O", 0.8141, 0.6422, 0.6189], ["O", 0.3658, 0.6003, 0.9964], ["O", 0.9901, 0.342, 0.3307], ["Sr", 0.1105, 0.1409, 0.9122], ["Sr", 0.6956, 0.9679, 0.6022], ["Hf", 0.7161, 0.2589, 0.9044], ["O", 0.2143, 0.3586, 0.2052], ["O", 0.0448, 0.8962, 0.2427], ["Sr", 0.4767, 0.9262, 0.156], ["O", 0.15, 0.5634, 0.8021], ["O", 0.3996, 0.33, 0.0357], ["Sr", 0.9958, 0.5983, 0.6837]]}, "structure_after_r2scan": {"lattice_angstrom": [[12.505, -0.081, 0.2], [-0.081, 12.835, 0.051], [0.2, 0.051, 12.29]], "sites_fractional": [["O", 0.9938, 0.7892, 0.7446], ["Sr", 0.4514, 0.6891, 0.4041], ["Sr", 0.629, 0.698, 0.6101], ["Sr", 0.4137, 0.8966, 0.6266], ["Sr", 0.3203, 0.6483, 0.7653], ["O", 0.805, 0.6157, 0.2109], ["Sr", 0.1374, 0.0642, 0.5662], ["Sr", 0.9416, 0.8098, 0.5521], ["Hf", 0.0076, 0.3651, 0.4889], ["Sr", 0.7199, 0.7902, 0.0948], ["O", 0.1515, 0.3099, 0.8394], ["O", 0.9437, 0.3941, 0.0496], ["Sr", 0.8138, 0.2254, 0.4069], ["Sr", 0.3106, 0.3336, 0.3682], ["O", 0.1635, 0.4151, 0.4743], ["O", 0.7437, 0.1474, 0.5689], ["O", 0.8385, 0.9842, 0.7394], ["O", 0.7135, 0.296, 0.2641], ["Sr", 0.4107, 0.2387, 0.8643], ["O", 0.6186, 0.3872, 0.6126], ["Sr", 0.6088, 0.3839, 0.4115], ["Hf", 0.966, 0.9237, 0.815], ["O", 0.3718, 0.4133, 0.7786], ["O", 0.5616, 0.7695, 0.24], ["O", 0.2942, 0.889, 0.1384], ["Sr", 0.8188, 0.5814, 0.4212], ["O", 0.4957, 0.4227, 0.2617], ["Sr", 0.3604, 0.4821, 0.1569], ["O", 0.9012, 0.5769, 0.8612], ["Sr", 0.2508, 0.4402, 0.9346], ["O", 0.9025, 0.0992, 0.2899], ["O", 0.0187, 0.2146, 0.517], ["Sr", 0.8967, 0.1568, 0.676], ["O", 0.0504, 0.0469, 0.7412], ["Sr", 0.6963, 0.9876, 0.8859], ["O", 0.8092, 0.9012, 0.4589], ["O", 0.5874, 0.8949, 0.0103], ["Sr", 0.7852, 0.4429, 0.6662], ["Sr", 0.2648, 0.7071, 0.1212], ["Sr", 0.7805, 0.72, 0.8206], ["O", 0.8552, 0.8678, 0.9375], ["Sr", 0.4667, 0.4871, 0.6257], ["Sr", 0.5796, 0.2091, 0.6317], ["O", 0.3026, 0.9867, 0.4899], ["Sr", 0.5165, 0.7646, 0.8905], ["O", 0.3279, 0.6158, 0.5645], ["Hf", 0.9165, 0.9564, 0.3413], ["O", 0.0857, 0.6379, 0.1062], ["O", 0.6598, 0.6396, 0.9803], ["Hf", 0.4177, 0.0923, 0.4329], ["O", 0.5427, 0.8223, 0.5045], ["O", 0.5058, 0.0364, 0.313], ["Sr", 0.269, 0.1992, 0.1167], ["O", 0.8231, 0.8839, 0.2293], ["O", 0.0373, 0.9588, 0.4533], ["O", 0.8278, 0.2989, 0.7949], ["O", 0.6132, 0.5793, 0.4292], ["O", 0.0701, 0.1494, 0.1056], ["O", 0.2947, 0.1134, 0.9426], ["Sr", 0.2642, 0.9329, 0.946], ["O", 0.6023, 0.1774, 0.8352], ["O", 0.5035, 0.0509, 0.5639], ["O", 0.639, 0.8404, 0.7516], ["Sr", 0.6436, 0.8972, 0.3547], ["O", 0.307, 0.6251, 0.2853], ["Sr", 0.6147, 0.5911, 0.2284], ["Sr", 0.5273, 0.502, 0.912], ["Sr", 0.8732, 0.2461, 0.1438], ["Sr", 0.8019, 0.5175, 0.0333], ["O", 0.7867, 0.147, 0.9941], ["Sr", 0.985, 0.4007, 0.8593], ["Sr", 0.0803, 0.1832, 0.2995], ["O", 0.5217, 0.6134, 0.7527], ["Sr", 0.1884, 0.6005, 0.4355], ["O", 0.668, 0.3697, 0.9905], ["Sr", 0.2086, 0.9449, 0.3112], ["O", 0.001, 0.421, 0.647], ["O", 0.4478, 0.2459, 0.4665], ["Sr", 0.1981, 0.4068, 0.6798], ["Sr", 0.5676, 0.2874, 0.1503], ["O", 0.0019, 0.6674, 0.4288], ["Sr", 0.9539, 0.987, 0.0875], ["O", 0.8486, 0.4062, 0.486], ["Sr", 0.9664, 0.7244, 0.2339], ["O", 0.3489, 0.8264, 0.8086], ["O", 0.0711, 0.9343, 0.9375], ["Sr", 0.0472, 0.6837, 0.9233], ["O", 0.2777, 0.1444, 0.3294], ["Sr", 0.054, 0.4568, 0.1859], ["O", 0.8163, 0.646, 0.6212], ["O", 0.3664, 0.595, 0.9863], ["O", 0.9861, 0.3377, 0.3251], ["Sr", 0.1112, 0.1424, 0.9055], ["Sr", 0.6918, 0.9674, 0.6053], ["Hf", 0.7207, 0.2516, 0.9034], ["O", 0.2179, 0.3635, 0.196], ["O", 0.0371, 0.9026, 0.2414], ["Sr", 0.476, 0.9221, 0.1601], ["O", 0.1467, 0.5576, 0.8077], ["O", 0.4057, 0.3317, 0.029], ["Sr", 0.9984, 0.6037, 0.6802]]}, "run_times": ["r²SCAN and HSE06 on the channel's crystal in our DFT code (8 atoms): 44 s on 16 vCPUs (Intel Xeon).", "melt and quench of the insulator on the channel with PET-MAD, 10 runs (228 atoms): 1,097 to 1,557 s each on 16 vCPUs (AMD EPYC).", "r²SCAN relaxation of the stack in our DFT code, 10 runs (228 atoms): 439 to 788 s each on 16 vCPUs (AMD EPYC, Intel Xeon).", "melt, quench and vibrations of the glass with PET-MAD, on its energy's gradient, 6 runs (101 atoms): 2,494 to 2,676 s each on 4 vCPUs (AMD EPYC).", "r²SCAN relaxation of the glass in our DFT code, 6 runs (101 atoms): 129 to 634 s each on 16 vCPUs (AMD EPYC, Intel Xeon).", "levels of the glass in our DFT code, once with HSE06 and twice with dielectric-dependent PBE0, 6 runs (101 atoms): 382 to 730 s each on 16 vCPUs (AMD EPYC, Intel Xeon)."]}